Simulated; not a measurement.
{"formula": "InPS4", "space_group": "I-4", "property": "an insulator's quasiparticle gap, as photoemission measures it", "method": {"name": "G₀W₀, starting from the crystal as relaxed in r²SCAN", "program": "dft", "settings": {"start": "HSE06"}, "as_run": ["G₀W₀ from HSE06, by the DFT code, on the structure that r²SCAN relaxed in the DFT code, with the screening's full dependence on frequency and without spin–orbit coupling or phonons."], "by_quantity": ["band gap, least direct gap: G₀W₀ from HSE06"], "in_general": "One step of many-body perturbation theory corrects a starting functional's band edges for screened exchange and correlation. Excitons, phonons and spin–orbit coupling, which usually lower absorption edges, are left out. Started from r²SCAN it averaged 0.1 eV above 24 simple solids' measured gaps, and started from HSE06 0.3, scattering by 0.2. From r²SCAN, shallow filled d levels left gaps too narrow, by 1.4 eV in CuCl and 0.5 in ZnO, probably partly because our basis is incomplete. The DFT code calculates the quasiparticle levels. Our own scripts extrapolate them in plane waves and k-points, interpolate the corrections onto the crystal's denser bands, and for heavy atoms may estimate spin–orbit coupling from its effect in r²SCAN."}, "notes": ["G₀W₀ from HSE06, by the DFT code, on the structure that r²SCAN relaxed in the DFT code, with the screening's full dependence on frequency and without spin–orbit coupling or phonons."], "structure": {"cell": {"a": 5.757, "c": 9.043}, "sites": [["In", "2a", 0, 0, 0], ["P", "2c", 0, 0.5, 0.25], ["S", "8g", 0.1953, 0.2688, 0.3693]], "relaxed_in": "r²SCAN", "starting_structure": "a measured one from the Crystallography Open Database"}, "values": {"band_gap_by_G₀W₀_from_HSE06_in_eV": 4.21, "least_direct_gap_by_G₀W₀_from_HSE06_in_eV": 4.4, "excess_of_the_least_direct_gap_over_the_band_gap_by_G₀W₀_from_HSE06_in_eV": 0.19}, "notes_on_the_results": {"notes": ["Band gap by G₀W₀: 4.21 eV, indirect, from the zone-boundary point k = (0.5, 0.5, 0) to Γ. The least direct gap is 4.40 eV, at the zone-boundary point k = (0.5, 0.5, 0). Here k is in the reciprocal axes of the conventional cell.", "In HSE06, G₀W₀'s two edge states lie 3.50 eV apart. With bare exact exchange in place of HSE06's exchange and correlation they would lie 9.8 eV apart, so screening takes back 5.6 eV. The quasiparticles' weights Z are 0.78 at the top and 0.81 at the bottom.", "Convergence: 32 k-points, with the screening and the empty bands cut off at 100 eV, give an unconverged 4.16 eV. Extrapolating the mesh, from 16 and 32 points, changes that by 0.00 eV. Extrapolating the basis, by runs with harder PAW files and cutoffs of up to 260 eV on a coarser mesh, from r²SCAN, and by a remainder that is fitted to higher cutoffs in small cells, changes it by +0.05 eV. The numerical error is about ±0.05 eV, mostly from the basis.", "Spin–orbit coupling changes r²SCAN's gap by under 0.02 eV."], "on_the_method": {"caveats": ["The numerical error is about ±0.05 eV, mostly from the basis."], "uncertainty_of_the_calculation": {"band gap": "0.05 eV"}}}, "run_times": {"this_calculation": ["G₀W₀@HSE06 quasiparticle energies with their ground state, 2 runs (6 atoms, 361 bands, 100 eV screening cutoff): 20 s (16 k-points) and 36 s (32 k-points) on 4 vCPUs (AMD EPYC).", "G₀W₀@r²SCAN quasiparticle energies with their ground state, 4 runs (6 atoms, 4 k-points): from 5 s (361 bands, 100 eV screening cutoff) to 23 s (1,451 bands, 260 eV screening cutoff) on 4 vCPUs (AMD EPYC), summing to 46 s.", "r²SCAN single point with band energies (6 atoms, 4×4×4 k-mesh, bands at 6 k-points): 4 s on 4 vCPUs (AMD EPYC).", "r²SCAN+SOC single point with band energies (6 atoms, 4×4×4 k-mesh, with a search for the band edges over many further k-points): 6 s on 16 vCPUs (Intel Xeon).", "Together these used 8.7 vCPU-minutes."]}}